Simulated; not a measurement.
{"series": "Permittivity and gap: a (001) superlattice of anatase TiO₂ and another oxide, with 2 and 1 planes of cations in turn, stress-free", "what_changes": "that oxide", "about": "These values are gathered from the members' own records, and the series may have further members that aren't given here. A pair of members is compared in the methods that have both. The methods disagree on it if two put it in opposite orders, each by more than any stated margin, and it's otherwise too close to tell if one is within that margin. Signs are counted likewise. A percentage is null where the mean size is within the margin. Agreement between methods doesn't show that they're right.", "quantities": [{"quantity": "1000 over the static permittivity normal to the layers", "methods_and_checks": ["DFT in VASP at 0 K, in small ordered cells, from structures that the learned potential PET-MAD proposed. Each functional has its own relaxations. A ferroelectric cell's permittivity is that of one frozen domain. So a dopant or strain that makes it more polar can lower it here, and yet raise it at room temperature, by bringing the Curie point nearer. No such permittivity has a check against measurements. Of the checks against measurements that bear on such cells, r²SCAN+rVV10 passed 1 and missed 2, as the members' records say. None was of a superlattice."], "members": [{"member": "GeO₂", "r²SCAN+rVV10": 63.6, "PBEsol": 62.9, "LDA": 66.5}, {"member": "HfO₂", "r²SCAN+rVV10": 49.2, "PBEsol": 46.9, "LDA": 49.9}, {"member": "SiO₂", "r²SCAN+rVV10": 77.1, "PBEsol": 75.5, "LDA": 78.2}, {"member": "SnO₂", "r²SCAN+rVV10": 61.0, "PBEsol": 59.9, "LDA": 62.4}, {"member": "ZrO₂", "r²SCAN+rVV10": 45.7, "PBEsol": 43.5, "LDA": 46.6}], "agreement": {"margin": 0.7, "all methods": {"on_each_member's_sign": {"agree": 5, "disagree": 0}, "on_each_pair's_order": {"agree": 10, "disagree": 0}}, "PBEsol against r²SCAN+rVV10": {"on_each_member's_sign": {"agree": 5, "disagree": 0}, "on_each_pair's_order": {"agree": 10, "disagree": 0}, "mean_difference": -1.58, "mean_absolute_difference_as_percent_of_the_mean_size": 2.7, "mean_absolute_difference_in_changes_between_members_as_percent_of_their_mean_size": 5.6}, "LDA against r²SCAN+rVV10": {"on_each_member's_sign": {"agree": 5, "disagree": 0}, "on_each_pair's_order": {"agree": 10, "disagree": 0}, "mean_difference": 1.4, "mean_absolute_difference_as_percent_of_the_mean_size": 2.4, "mean_absolute_difference_in_changes_between_members_as_percent_of_their_mean_size": 6.3}}}, {"quantity": "1000 over the mean static permittivity", "methods_and_checks": ["DFT in VASP at 0 K, in small ordered cells, from structures that the learned potential PET-MAD proposed. Each functional has its own relaxations. A ferroelectric cell's permittivity is that of one frozen domain. So a dopant or strain that makes it more polar can lower it here, and yet raise it at room temperature, by bringing the Curie point nearer. No such permittivity has a check against measurements. Of the checks against measurements that bear on such cells, r²SCAN+rVV10 passed 1 and missed 2, as the members' records say. None was of a superlattice."], "members": [{"member": "GeO₂", "r²SCAN+rVV10": 43.0, "PBEsol": 43.3, "LDA": 49.0}, {"member": "HfO₂", "r²SCAN+rVV10": 26.5, "PBEsol": 24.5, "LDA": 24.6}, {"member": "SiO₂", "r²SCAN+rVV10": 58.9, "PBEsol": 57.8, "LDA": 62.1}, {"member": "SnO₂", "r²SCAN+rVV10": 22.2, "PBEsol": 19.5, "LDA": 26.0}, {"member": "ZrO₂", "r²SCAN+rVV10": 27.6, "PBEsol": 24.7, "LDA": 25.1}], "agreement": {"margin": 0.6, "all methods": {"on_each_member's_sign": {"agree": 5, "disagree": 0}, "on_each_pair's_order": {"agree": 7, "disagree": 2, "too_close_to_tell": 1}}, "PBEsol against r²SCAN+rVV10": {"on_each_member's_sign": {"agree": 5, "disagree": 0}, "on_each_pair's_order": {"agree": 9, "disagree": 0, "too_close_to_tell": 1}, "mean_difference": -1.68, "mean_absolute_difference_as_percent_of_the_mean_size": 5.1, "mean_absolute_difference_in_changes_between_members_as_percent_of_their_mean_size": 8.9}, "LDA against r²SCAN+rVV10": {"on_each_member's_sign": {"agree": 5, "disagree": 0}, "on_each_pair's_order": {"agree": 7, "disagree": 2, "too_close_to_tell": 1}, "mean_difference": 1.72, "mean_absolute_difference_as_percent_of_the_mean_size": 9.8, "mean_absolute_difference_in_changes_between_members_as_percent_of_their_mean_size": 25.3}}}, {"quantity": "the permittivity between fields of ±1 MV/cm normal to the layers", "methods_and_checks": ["DFT in VASP at 0 K, in small ordered cells, from structures that the learned potential PET-MAD proposed. Each functional has its own relaxations. Of the checks against measurements that bear on such cells, r²SCAN+rVV10 passed none and missed 1, as the members' records say. None was of a superlattice."], "members": [{"member": "GeO₂", "r²SCAN+rVV10": 15.7, "PBEsol": 15.9, "LDA": 15.1}, {"member": "HfO₂", "r²SCAN+rVV10": 20.3, "PBEsol": 21.3, "LDA": 20.1}, {"member": "SiO₂", "r²SCAN+rVV10": 13.0, "PBEsol": 13.2, "LDA": 12.8}, {"member": "SnO₂", "r²SCAN+rVV10": 16.4, "PBEsol": 16.7, "LDA": 16.0}, {"member": "ZrO₂", "r²SCAN+rVV10": 21.9, "PBEsol": 22.9, "LDA": 21.4}], "agreement": {"margin": 0.6, "all methods": {"on_each_member's_sign": {"agree": 5, "disagree": 0}, "on_each_pair's_order": {"agree": 10, "disagree": 0}}, "PBEsol against r²SCAN+rVV10": {"on_each_member's_sign": {"agree": 5, "disagree": 0}, "on_each_pair's_order": {"agree": 10, "disagree": 0}, "mean_difference": 0.54, "mean_absolute_difference_as_percent_of_the_mean_size": 3.1, "mean_absolute_difference_in_changes_between_members_as_percent_of_their_mean_size": 10.7}, "LDA against r²SCAN+rVV10": {"on_each_member's_sign": {"agree": 5, "disagree": 0}, "on_each_pair's_order": {"agree": 10, "disagree": 0}, "mean_difference": -0.38, "mean_absolute_difference_as_percent_of_the_mean_size": 2.2, "mean_absolute_difference_in_changes_between_members_as_percent_of_their_mean_size": 4.9}}}, {"quantity": "the gap, in eV", "methods_and_checks": ["DFT in VASP at 0 K, in small ordered cells, from structures that the learned potential PET-MAD proposed. Each functional has its own relaxations, but for the hybrids and any G₀W₀, which are on the r²SCAN+rVV10 structures. Of the checks against measurements that bear on such cells, HSE06 passed 1 and missed none, as the members' records say. None was of a superlattice."], "members": [{"member": "GeO₂", "r²SCAN+rVV10": 2.59, "PBEsol": 2.36, "LDA": 2.46, "HSE06": 3.82, "dielectric-dependent hybrid": 3.83}, {"member": "HfO₂", "r²SCAN+rVV10": 2.75, "PBEsol": 2.39, "LDA": 2.28, "HSE06": 3.92, "dielectric-dependent hybrid": 4.0}, {"member": "SiO₂", "r²SCAN+rVV10": 2.5, "PBEsol": 2.17, "LDA": 2.17, "HSE06": 3.7, "dielectric-dependent hybrid": 3.8}, {"member": "SnO₂", "r²SCAN+rVV10": 2.6, "PBEsol": 2.22, "LDA": 2.21, "HSE06": 3.75, "dielectric-dependent hybrid": 3.79}, {"member": "ZrO₂", "r²SCAN+rVV10": 2.79, "PBEsol": 2.42, "LDA": 2.31, "HSE06": 3.96, "dielectric-dependent hybrid": 4.02}], "agreement": {"margin": 0.02, "all methods": {"on_each_member's_sign": {"agree": 5, "disagree": 0}, "on_each_pair's_order": {"agree": 5, "disagree": 2, "too_close_to_tell": 3}}, "PBEsol against r²SCAN+rVV10": {"on_each_member's_sign": {"agree": 5, "disagree": 0}, "on_each_pair's_order": {"agree": 9, "disagree": 0, "too_close_to_tell": 1}, "mean_difference": -0.334, "mean_absolute_difference_as_percent_of_the_mean_size": 12.6, "mean_absolute_difference_in_changes_between_members_as_percent_of_their_mean_size": 45.9}, "LDA against r²SCAN+rVV10": {"on_each_member's_sign": {"agree": 5, "disagree": 0}, "on_each_pair's_order": {"agree": 7, "disagree": 2, "too_close_to_tell": 1}, "mean_difference": -0.36, "mean_absolute_difference_as_percent_of_the_mean_size": 13.6, "mean_absolute_difference_in_changes_between_members_as_percent_of_their_mean_size": 113.5}, "HSE06 against r²SCAN+rVV10": {"on_each_member's_sign": {"agree": 5, "disagree": 0}, "on_each_pair's_order": {"agree": 9, "disagree": 0, "too_close_to_tell": 1}, "mean_difference": 1.18, "mean_absolute_difference_as_percent_of_the_mean_size": 44.7, "mean_absolute_difference_in_changes_between_members_as_percent_of_their_mean_size": 25.7}, "dielectric-dependent hybrid against r²SCAN+rVV10": {"on_each_member's_sign": {"agree": 5, "disagree": 0}, "on_each_pair's_order": {"agree": 7, "disagree": 0, "too_close_to_tell": 3}, "mean_difference": 1.24, "mean_absolute_difference_as_percent_of_the_mean_size": 46.9, "mean_absolute_difference_in_changes_between_members_as_percent_of_their_mean_size": 32.4}}}]}